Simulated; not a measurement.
{"formula": "CaIr2AlSi", "space_group": "P4/nmm", "property": "optical response and colour of a metal", "method": {"name": "r²SCAN", "program": "dft", "known_error": "In our tests on 21 metals, its reflectance near 633 nm missed the measured one by 4 percentage points in the median, but by 19 to 28 in copper, TiN and AuAl₂, and in an earlier test by 38 in VN."}, "notes": ["The spectrum is that of independent particles, without local fields or spin–orbit coupling. The free electrons' damping isn't calculated, but taken as 0.1 eV. The transitions between bands are smeared by 0.1 eV, and their lifetimes, which would smooth peaks and dips, are left out.", "A reflectance is a flat surface's at normal incidence, and the colour is that of its mirror reflection in daylight. They and ε are means over polarisations. The film is free-standing and has that mean ε, and the sunlight is AM1.5G. The sphere is far smaller than the wavelength, and a value for a range is a mean over photon energy.", "The lowest plasmon is taken as the first energy at which ε₁ rises through zero with an ε₂ under 2, or under 5 if that zero is sharp. The strongest peak of energy loss can lie far higher. Over 8 eV ε₁ often grazes zero, so the plasmon can be many eV wide, and another zero could have counted. Its energy hasn't been tested against measurement."], "structure": {"origin_choice": 2, "cell": {"a": 4.099, "c": 10.237}, "sites": [["Ca", "2c", 0.25, 0.25, 0.2449], ["Ir", "2a", 0.75, 0.25, 0], ["Ir", "2c", 0.25, 0.25, 0.644], ["Al", "2b", 0.75, 0.25, 0.5], ["Si", "2c", 0.25, 0.25, 0.8784]], "relaxed_in": "r²SCAN", "starting_structure": "a guess, made by putting other elements into another crystal's structure, and relaxing or resizing it with learned potentials"}, "values": {"unscreened_plasma_energy_of_free_electrons_eV": 4.25, "least_unscreened_plasma_energy_over_polarisations_eV": 4.18, "polarisation_of_plasmon_and_onset": "none, as they are those of the mean ε", "lowest_plasmon_eV": 18.74, "interband_onset_eV": null, "reflectance_percent": {"450 nm": 48, "550 nm": 55, "633 nm": 54, "650 nm": 55}, "permittivity_at_633_nm": {"ε1": 0.93, "ε2": 19}, "interband_ε2": {"0.5 eV": 44, "0.75 eV": 43, "1 eV": 32, "1.25 eV": 23, "1.5 eV": 20, "2 eV": 19, "3 eV": 13, "5 eV": 6.0}, "colour_CIELAB": {"L*": 78, "a*": -1, "b*": 5, "C*": 6}, "sunlight_absorbed_by_an_opaque_piece_percent": 43, "daylight_through_a_10_nm_film_percent": 25, "width_of_hyperbolic_range_eV": 0.0, "absorption_of_a_small_sphere_in_water_um2_per_um3": {"400 to 700 nm": 17, "700 to 1350 nm": 5.1}, "mean_interband_ε2_from_800_to_2500_nm": 32}, "ground_state": {"method": "r²SCAN", "program": "dft", "energy_above_hull_meV_per_atom": 0, "magnetic_order": "none"}, "notes_on_the_results": {"notes": ["The free electrons' plasma energy is 4.25 eV (4.2 across c and 4.4 along c). The mean ε₁ first rises through zero at 1.56 eV, but with an ε₂ of 20 that is too damped to count as a plasmon. The lowest zero that is sharp, or has little loss, is the plasmon at 18.74 eV.", "Up to 8 eV, the mean ε₂ of the transitions between bands has local peaks of 45 at 0.6 eV and 5.6 at 7.5 eV. It is already over 1 at 0.3 eV, the lowest energy that is looked at, so no onset is given. A clear window, in which it stays under 1 just above the plasmon, is looked for only where the plasmon lies under 5 eV.", "At 633 nm, by axis, ε is 4.4 + 22i across c and −5.9 + 12i along c. Depending on the polarisation, it reflects 53% across c and 58% along c, a contrast of 5 points.", "The absorption of a small sphere of it in water has no strong, clear peak between 0.5 and 5 eV, but rises to 64 μm² per μm³ by 5 eV. The sphere's plasmon needs ε₁ near −3.5 and a small ε₂.", "From 0.88 eV to 2.25 eV, ε₁ is negative for one polarisation and positive for another, and that is the widest of several such stretches. But to count as hyperbolic it has to be larger in size than ε₂ in both, and no such range is 0.05 eV wide. Within that stretch it comes nearest at 1.16 eV, where ε is 8.3 + 21i across c and −34 + 32i along c."]}, "run_times": {"this_property": ["r²SCAN single point with independent-particle optics (10 atoms, 384 k-points, 82 empty bands, k·p interpolation between the k-points): 11 min on 4 vCPUs (AMD EPYC)."]}}